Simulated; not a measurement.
{"material": "amorphous Al₀.₆Hf₀.₄O₁.₇ on GaN", "family": "amorphous insulators on GaN and silicon carbide", "design": {"channel": "GaN", "host": "Al", "guest": "Hf", "share": 0.4, "nitrogen": 0}, "what": "one cell of amorphous Al₀.₆Hf₀.₄O₁.₇", "formula": "Al24Hf16O68", "method": "Quenched from the melt with the learned potential PET-MAD, which also gave the vibrations, and relaxed with its cell in r²SCAN (our DFT code). The gap with vibrations is from one snapshot, so its difference from the gap at rest is noisy. A gap is at Γ. It passes over one filled level for every 20 anions, and up to as many empty ones that are spread over fewer than ten atoms. The optical permittivity is from r²SCAN in VASP.", "check_against_measurements": {"summary": "Barriers for holes were compared with 18 photoemission values from three groups, mostly of simple oxides on GaN. A change of insulator within one group's values was 0.63 eV off, against 1.03 eV for predicting no change, but among the metal oxides alone it was hardly better than predicting no change. Barriers for electrons failed the same check (1.6 eV off, no better than no change), and oxynitrides, the interface's own dipole and the other properties are unchecked.", "properties": {"barrier for holes": {"bar": "missed, with an error in a change of 0.63 eV, where 0.5 was allowed and predicting no change gives 1.03", "least_change_taken_as_resolved": "0.65 eV"}}, "failed": {"barrier for electrons": "an error in a change of 1.63 eV, against a bar of 0.50 and 1.60 for predicting no change"}}, "known_limit": "Against 12 measured cases on GaN and SiC, ten of this method's conduction edges were within about 0.8 eV, as often high as low. MgO's was about 3 eV too low, and that of an oxide of Al and Ti 1.5 eV too high. So a change in the barrier for electrons between insulators was no better than predicting none.", "caveats": ["By our own rule, a cell is partly crystallised if its cations' strongest Bragg peak is over half a perfect crystal's. Glassy ones have 0.15 to 0.4 of it, and some lie between.", "The hybrid's gaps of these glasses can miss those of real films by about 2 eV either way. Silica's is 9.9 eV against a measured 8.9 (Afanas'ev and Stesmans, 2000), and MgO's barriers on GaN are 2.3 eV for holes and 0.1 for electrons, against a measured 1.2 and 2.8 (Supardan and colleagues, 2019)."], "quench_ps": 13.8, "partly_crystallised": false, "density_g_cm3": 5.7, "optical_permittivity_zz": 3.228, "gap_ev": {"r2scan": 4.73, "hse06": 5.787, "dielectric_dependent_pbe0": 7.111, "dielectric_dependent_pbe0_with_vibrations": 6.948}, "cations": {"Al": {"anions_around": 4.458, "median_bond_angstrom": 1.796}, "Hf": {"anions_around": 6.438, "median_bond_angstrom": 2.116}}, "largest_force_left_ev_angstrom": 0.032, "structure_from_learned_potential": {"lattice_angstrom": [[10.99, 0.0, 0.0], [0.0, 10.99, 0.0], [0.0, 0.0, 10.99]], "sites_fractional": [["O", 0.3828, 0.1522, 0.6457], ["Al", 0.139, 0.8916, 0.9048], ["O", 0.0434, 0.9246, 0.0415], ["O", 0.5329, 0.297, 0.9229], ["Al", 0.5257, 0.749, 0.798], ["Al", 0.9893, 0.0377, 0.2748], ["O", 0.8305, 0.7453, 0.5944], ["O", 0.0131, 0.9793, 0.8316], ["Al", 0.0074, 0.608, 0.8289], ["O", 0.7864, 0.9622, 0.0067], ["O", 0.9806, 0.5603, 0.9927], ["Hf", 0.4447, 0.8089, 0.115], ["Al", 0.753, 0.6215, 0.6581], ["O", 0.2678, 0.8795, 0.0261], ["O", 0.7149, 0.4624, 0.0446], ["O", 0.9299, 0.1336, 0.3866], ["Al", 0.6231, 0.6564, 0.3155], ["Al", 0.9449, 0.7304, 0.3376], ["O", 0.9327, 0.1222, 0.149], ["O", 0.6901, 0.8212, 0.8013], ["O", 0.2761, 0.981, 0.5028], ["O", 0.9374, 0.3848, 0.1483], ["O", 0.7455, 0.1998, 0.5444], ["O", 0.5105, 0.8577, 0.9506], ["O", 0.2267, 0.4309, 0.0338], ["Al", 0.8812, 0.4643, 0.4561], ["Hf", 0.8294, 0.2492, 0.2436], ["O", 0.2136, 0.3396, 0.6072], ["O", 0.3195, 0.464, 0.2787], ["O", 0.7181, 0.9461, 0.4983], ["O", 0.9321, 0.9361, 0.6129], ["O", 0.1286, 0.7307, 0.8665], ["O", 0.5546, 0.6542, 0.1668], ["Al", 0.9982, 0.0535, 0.6932], ["Hf", 0.6419, 0.9976, 0.8946], ["Hf", 0.8836, 0.5686, 0.1453], ["O", 0.2601, 0.2033, 0.413], ["O", 0.4418, 0.4182, 0.5459], ["O", 0.3217, 0.7053, 0.4908], ["O", 0.985, 0.3873, 0.5397], ["Hf", 0.0455, 0.3185, 0.6817], ["O", 0.0329, 0.2235, 0.935], ["Al", 0.0041, 0.7833, 0.6008], ["Hf", 0.5602, 0.1014, 0.219], ["O", 0.3628, 0.3475, 0.8001], ["O", 0.589, 0.6386, 0.91], ["O", 0.6078, 0.8909, 0.1932], ["O", 0.5806, 0.5291, 0.405], ["Hf", 0.1565, 0.8277, 0.1639], ["Al", 0.2231, 0.7041, 0.7254], ["O", 0.3121, 0.204, 0.9954], ["Hf", 0.4646, 0.6183, 0.5318], ["Al", 0.5625, 0.9077, 0.4723], ["Al", 0.7402, 0.6969, 0.8985], ["O", 0.9319, 0.5668, 0.3485], ["O", 0.7843, 0.368, 0.3719], ["Al", 0.3137, 0.5263, 0.1354], ["Hf", 0.6385, 0.3544, 0.5105], ["O", 0.2661, 0.845, 0.3107], ["Al", 0.5794, 0.5488, 0.043], ["O", 0.5564, 0.08, 0.0355], ["O", 0.1749, 0.8364, 0.6372], ["Hf", 0.0583, 0.3874, 0.9973], ["Hf", 0.3865, 0.3262, 0.3613], ["O", 0.7559, 0.1886, 0.9002], ["O", 0.7661, 0.4912, 0.5704], ["O", 0.4812, 0.0676, 0.8208], ["Hf", 0.3091, 0.039, 0.3247], ["Al", 0.7716, 0.8949, 0.6448], ["O", 0.5118, 0.9004, 0.6227], ["O", 0.8363, 0.6163, 0.8017], ["Al", 0.3297, 0.4245, 0.6683], ["O", 0.7284, 0.0896, 0.297], ["O", 0.5563, 0.7556, 0.4208], ["O", 0.0534, 0.4451, 0.8161], ["Al", 0.2179, 0.8219, 0.4691], ["Al", 0.7485, 0.1887, 0.7128], ["Hf", 0.3699, 0.0437, 0.9774], ["Al", 0.673, 0.2985, 0.9936], ["Al", 0.7868, 0.0818, 0.4465], ["Al", 0.2487, 0.1842, 0.5691], ["O", 0.491, 0.0137, 0.3781], ["O", 0.7761, 0.7009, 0.2742], ["O", 0.4421, 0.4717, 0.0511], ["O", 0.2527, 0.9914, 0.8356], ["Al", 0.3778, 0.3471, 0.9638], ["O", 0.0173, 0.703, 0.1902], ["O", 0.1178, 0.1383, 0.6416], ["Hf", 0.7774, 0.8605, 0.1602], ["O", 0.3972, 0.1947, 0.2341], ["O", 0.5885, 0.6504, 0.6701], ["O", 0.3167, 0.5767, 0.6858], ["O", 0.9112, 0.8948, 0.2847], ["Al", 0.4769, 0.229, 0.7693], ["O", 0.9114, 0.1904, 0.7159], ["O", 0.3709, 0.7831, 0.7654], ["O", 0.7956, 0.714, 0.0452], ["O", 0.558, 0.2665, 0.3787], ["Hf", 0.938, 0.0744, 0.9712], ["O", 0.0518, 0.6479, 0.6765], ["O", 0.6793, 0.2474, 0.145], ["Hf", 0.3506, 0.9596, 0.6799], ["O", 0.0553, 0.7781, 0.4455], ["O", 0.6117, 0.2834, 0.6937], ["O", 0.2997, 0.6847, 0.1308], ["O", 0.7289, 0.0292, 0.7315], ["O", 0.4, 0.983, 0.1638], ["O", 0.1402, 0.0128, 0.2468]]}, "structure_after_r2scan": {"lattice_angstrom": [[10.866, -0.139, 0.07], [-0.139, 10.898, -0.164], [0.07, -0.164, 11.299]], "sites_fractional": [["O", 0.3801, 0.1498, 0.6573], ["Al", 0.139, 0.8871, 0.9081], ["O", 0.0426, 0.9231, 0.0414], ["O", 0.5296, 0.2981, 0.9202], ["Al", 0.5218, 0.73, 0.8127], ["Al", 0.9949, 0.0474, 0.2733], ["O", 0.83, 0.7452, 0.5958], ["O", 0.0121, 0.9738, 0.8333], ["Al", 0.0035, 0.6069, 0.8256], ["O", 0.7809, 0.9667, 0.0104], ["O", 0.9702, 0.5618, 0.9856], ["Hf", 0.4387, 0.8135, 0.121], ["Al", 0.7471, 0.6243, 0.6624], ["O", 0.2652, 0.8791, 0.028], ["O", 0.7159, 0.5025, 0.1059], ["O", 0.9387, 0.1481, 0.3809], ["Al", 0.6177, 0.6518, 0.3098], ["Al", 0.9442, 0.7373, 0.3378], ["O", 0.9386, 0.1242, 0.15], ["O", 0.6794, 0.8061, 0.8207], ["O", 0.2737, 0.9905, 0.5013], ["O", 0.9436, 0.3918, 0.1461], ["O", 0.7488, 0.1908, 0.5471], ["O", 0.5037, 0.8554, 0.9606], ["O", 0.2228, 0.4323, 0.0263], ["Al", 0.8777, 0.4706, 0.4573], ["Hf", 0.8366, 0.2613, 0.2359], ["O", 0.2165, 0.338, 0.6091], ["O", 0.3038, 0.4593, 0.2749], ["O", 0.7281, 0.9493, 0.4794], ["O", 0.9475, 0.9369, 0.6082], ["O", 0.1303, 0.7276, 0.8629], ["O", 0.5395, 0.6647, 0.1728], ["Al", 0.0021, 0.0535, 0.7021], ["Hf", 0.6454, 0.9802, 0.8853], ["Hf", 0.8785, 0.5743, 0.1456], ["O", 0.2812, 0.2131, 0.421], ["O", 0.4509, 0.4157, 0.5521], ["O", 0.3268, 0.7056, 0.4803], ["O", 0.9784, 0.3998, 0.5458], ["Hf", 0.044, 0.321, 0.6737], ["O", 0.0165, 0.2252, 0.9364], ["Al", 0.0123, 0.7819, 0.5989], ["Hf", 0.5631, 0.104, 0.222], ["O", 0.3645, 0.3544, 0.8017], ["O", 0.5868, 0.6223, 0.9222], ["O", 0.6062, 0.8997, 0.1923], ["O", 0.5507, 0.5228, 0.384], ["Hf", 0.1559, 0.8321, 0.1668], ["Al", 0.2247, 0.7033, 0.7236], ["O", 0.3124, 0.2013, 0.9918], ["Hf", 0.4658, 0.6206, 0.5294], ["Al", 0.5665, 0.9094, 0.463], ["Al", 0.7398, 0.6886, 0.9085], ["O", 0.9216, 0.5746, 0.3522], ["O", 0.7878, 0.3599, 0.3782], ["Al", 0.3047, 0.5242, 0.1383], ["Hf", 0.6419, 0.3398, 0.5195], ["O", 0.271, 0.851, 0.3087], ["Al", 0.5745, 0.55, 0.0609], ["O", 0.5625, 0.0861, 0.0327], ["O", 0.1874, 0.8334, 0.6333], ["Hf", 0.051, 0.3932, 0.9894], ["Hf", 0.4005, 0.3442, 0.358], ["O", 0.7426, 0.1624, 0.8854], ["O", 0.7528, 0.4981, 0.563], ["O", 0.4862, 0.061, 0.8223], ["Hf", 0.3128, 0.0491, 0.3264], ["Al", 0.7866, 0.9002, 0.6144], ["O", 0.5067, 0.9067, 0.6049], ["O", 0.8312, 0.6137, 0.8003], ["Al", 0.3354, 0.4238, 0.67], ["O", 0.7357, 0.0942, 0.2887], ["O", 0.571, 0.7511, 0.4261], ["O", 0.051, 0.4448, 0.8111], ["Al", 0.2244, 0.8241, 0.4635], ["Al", 0.7463, 0.1731, 0.7114], ["Hf", 0.3706, 0.0396, 0.9765], ["Al", 0.6412, 0.2262, 0.9928], ["Al", 0.7944, 0.0914, 0.4331], ["Al", 0.254, 0.1788, 0.5689], ["O", 0.4937, 0.0123, 0.3721], ["O", 0.7721, 0.7099, 0.2703], ["O", 0.4387, 0.4651, 0.0631], ["O", 0.2531, 0.9857, 0.8389], ["Al", 0.3725, 0.3494, 0.9626], ["O", 0.0193, 0.7089, 0.1954], ["O", 0.1195, 0.1387, 0.6432], ["Hf", 0.7783, 0.8683, 0.1633], ["O", 0.4056, 0.2047, 0.2359], ["O", 0.5829, 0.6462, 0.6768], ["O", 0.3165, 0.5781, 0.6754], ["O", 0.9169, 0.9021, 0.2861], ["Al", 0.4752, 0.2273, 0.7736], ["O", 0.9103, 0.1881, 0.7154], ["O", 0.3772, 0.7825, 0.767], ["O", 0.8031, 0.7279, 0.0445], ["O", 0.5652, 0.259, 0.3833], ["Hf", 0.9408, 0.0653, 0.9777], ["O", 0.0501, 0.6502, 0.6768], ["O", 0.6862, 0.2539, 0.1385], ["Hf", 0.3522, 0.9574, 0.6794], ["O", 0.0584, 0.7795, 0.4459], ["O", 0.6133, 0.271, 0.6954], ["O", 0.2902, 0.6842, 0.1313], ["O", 0.7299, 0.0077, 0.7198], ["O", 0.3997, 0.9933, 0.1618], ["O", 0.1463, 0.0193, 0.2448]]}, "run_times": ["r²SCAN and HSE06 on the channel's crystal in our DFT code (4 atoms): 11 s on 16 vCPUs (Intel Xeon).", "melt, quench and vibrations of the glass with PET-MAD, 6 runs (108 atoms): 1,012 to 2,528 s each on 4 vCPUs (AMD EPYC, Intel Xeon).", "r²SCAN relaxation of the glass in our DFT code, 6 runs (108 atoms): 90 to 277 s each on 16 vCPUs (AMD EPYC, Intel Xeon).", "levels of the glass in our DFT code, once with HSE06 and twice with dielectric-dependent PBE0, 6 runs (108 atoms): 257 to 540 s each on 16 vCPUs (AMD EPYC, Intel Xeon).", "melt and quench of the insulator on the channel with PET-MAD, 10 runs (293 atoms): 744 to 1,775 s each on 16 vCPUs (AMD EPYC, Intel Xeon).", "r²SCAN relaxation of the stack in our DFT code, 10 runs (383 atoms): 344 to 1,208 s each on 16 vCPUs (AMD EPYC, Intel Xeon)."]}